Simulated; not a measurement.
{"formula": "Rb3TbSb2Te6", "space_group": "C2/m", "property": "band gap", "method": {"name": "HSE06, without phonons or spin–orbit coupling", "program": "our DFT code", "known_error": "In our tests on six semiconductors with 4f electrons in the core, HSE06's gap was narrower than the measured one, mostly an edge of absorption, by 0.35 eV on average and by up to 0.6."}, "notes": ["Spin–orbit coupling, which is left out, may narrow this gap.", "In our tests on 257 tellurides, it took 0.2 eV off the gap in the median, and up to 0.6.", "Real 4f levels can lie within the gap, and absorb light below it.", "The gap with spin–orbit coupling isn't calculated, since our PAW files with 4f electrons in the core are only scalar-relativistic.", "Coordinates of k are in the reciprocal axes of the conventional cell.", "The remaining notes are on the crystal's structure and ground state.", "Tb is calculated as trivalent, with its 4f electrons held in the core, so their moment and levels are left out. Its PAW file is pslibrary's, regenerated with an added f projector that was set by agreement with VASP."], "structure": {"cell": {"a": 7.794, "b": 13.5, "c": 8.823, "beta": 107.13}, "sites": [["Rb", "2a", 0, 0, 0], ["Rb", "4g", 0, 0.3334, 0], ["Tb", "2d", 0, 0.5, 0.5], ["Sb", "4h", 0, 0.1667, 0.5], ["Te", "4i", 0.2317, 0, 0.6998], ["Te", "8j", 0.2341, 0.3325, 0.6999]], "relaxed_in": "r²SCAN+rVV10", "starting_structure": "a calculated one from the Alexandria database"}, "values": {"band_gap_eV": 1.88, "gap_type": "indirect", "valence_top_at": "zone-boundary point k = (0, 1, 0.5)", "conduction_bottom_at": "zone-boundary point k = (0, 0, 0.5)", "least_direct_gap_eV": 1.99, "least_direct_gap_at": "zone-boundary point k = (0, 0, 0.5)", "band_gap_with_spin_orbit_eV": null}, "ground_state": {"method": "r²SCAN+rVV10", "program": "our DFT code", "energy_above_hull_meV_per_atom": 1, "band_gap_eV": 1.64, "magnetic_order_without_4f_moments": "none"}, "run_times": {"this_property": ["Our DFT code, HSE06 single point with band energies (12 atoms, 3×3×3 k-mesh, bands at 8 k-points): 5.9 min on 16 vCPUs (Intel Xeon)."]}}